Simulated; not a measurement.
{"formula": "LiHgBr3", "space_group": "Cmc2_1", "property": "effective masses", "method": {"name": "r²SCAN+rVV10 without spin–orbit coupling or phonons, as the bare bands' conductivity masses, averaged over each edge's carriers at 300 K", "program": "The DFT code and BoltzTraP2 26.3.1", "known_error": "In our tests against HSE06 with spin–orbit coupling, r²SCAN's mean masses were 8% off for the electrons of 12 semiconductors and 13% off for the holes of nine, which were mostly too light."}, "notes": ["The layers lie in the ac plane.", "A carrier's mass is the harmonic mean over directions.", "The distance to the next band is the least at one k-point, among the states within 0.1 eV of the edge.", "Spin–orbit coupling on its heavy atoms can change the masses markedly.", "Coordinates of k are in the reciprocal axes of the conventional cell.", "The remaining notes are on the crystal's structure and ground state.", "The gap of a halide in r²SCAN+rVV10 is typically 25 to 35% too narrow, by our tests."], "caution": "Some of these results are doubtful; see the notes after them.", "structure": {"cell": {"a": 4.119, "b": 19.679, "c": 6.73}, "sites": [["Li", "4a", 0, 0.165, 0], ["Hg", "4a", 0, 0.37, 0.0323], ["Br", "4a", 0, 0.0657, 0.7218], ["Br", "4a", 0, 0.264, 0.2728], ["Br", "4a", 0, 0.4009, 0.6674]], "relaxed_in": "r²SCAN+rVV10", "starting_structure": "a calculated one from the Alexandria database"}, "values": {"electron_mass_mₑ": 0.47, "electron_masses_by_direction_mₑ": {"along c": 0.36, "along a": 0.47, "along b": 0.72}, "electron_mass_within_layers_mₑ": 0.4, "electron_density_of_states_mass_mₑ": 0.47, "effective_density_of_conduction_states_at_300_K_per_cm3": 8e+18, "conduction_bottom_at": "Γ", "distance_to_the_next_conduction_band_eV": 0.84, "hole_mass_mₑ": 1.9, "hole_masses_by_direction_mₑ": {"along c": 1.5, "along a": 1.9, "along b": 2.5}, "hole_mass_within_layers_mₑ": 1.7, "hole_density_of_states_mass_mₑ": 2.0, "effective_density_of_valence_states_at_300_K_per_cm3": 7.4e+19, "valence_top_at": "Γ", "distance_to_the_next_valence_band_eV": 0.0}, "ground_state": {"method": "r²SCAN+rVV10", "program": "dft", "energy_above_hull_meV_per_atom": 27, "magnetic_order": "none"}, "notes_on_the_results": {"notes": ["With spin–orbit coupling the valence top is at a point near k = (0, 0.17, 0), so the holes' masses may differ from these."]}, "run_times": {"this_property": ["r²SCAN+rVV10 single point with band energies, 5 runs (10 atoms, 36 k-points): from 12 s (bands at 182 k-points) to 30 s (bands at 320 k-points) on 16 vCPUs (Intel Xeon), summing to 91 s.", "r²SCAN+rVV10 single point with band energies, 2 runs (10 atoms, 36 k-points): 9 s (bands at 1 k-point) and 23 s (bands at 44 k-points) on 4 vCPUs (Intel Xeon).", "BoltzTraP2, band interpolation and Boltzmann transport (10 atoms, 7 bands, 393 irreducible k-points): 17 s on 4 vCPUs (AMD EPYC).", "Together these used 28 vCPU-minutes."]}}